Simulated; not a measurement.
{"formula": "Ca4Ga3Ge", "space_group": "Pmm2", "property": "plasma frequency and Fermi velocity", "method": {"name": "r²SCAN", "program": "The DFT code and BoltzTraP2 26.3.1", "known_error": "In our tests on 28 metals, its plasma frequencies missed the measured ones by 13% in the median and were mostly too high, most of all in the magnets Fe and FeSn, at 1.7 and 2.6 times the measured."}, "notes": ["BoltzTraP2 interpolated the bands from 1144 irreducible k-points. The sums over the Fermi surface are at 300 K, without spin–orbit coupling. The plasma frequency is Drude's, unscreened. All electrons are taken to have one mean free path λ, which isn't calculated. Correlations that make electrons heavier are left out."], "structure": {"cell": {"a": 4.211, "b": 4.452, "c": 11.047}, "sites": [["Ca", "1a", 0, 0, 0], ["Ca", "1b", 0, 0.5, 0.4995], ["Ca", "1c", 0.5, 0, 0.2792], ["Ca", "1d", 0.5, 0.5, 0.7833], ["Ga", "1a", 0, 0, 0.7048], ["Ga", "1b", 0, 0.5, 0.2087], ["Ga", "1c", 0.5, 0, 0.5771], ["Ge", "1d", 0.5, 0.5, 0.0691]], "relaxed_in": "r²SCAN", "starting_structure": "a calculated one from the Alexandria database"}, "values": {"plasma_frequency_eV": 2.98, "rms_fermi_velocity_1e5_m_per_s": 4.22, "resistivity_times_mean_free_path_1e-16_ohm_m2": 25.0, "lowest_plasma_frequency_eV": 1.87, "highest_plasma_frequency_eV": 3.81, "resistivity_times_mean_free_path_along_best_axis_1e-16_ohm_m2": 17.6, "resistivity_times_mean_free_path_along_worst_axis_1e-16_ohm_m2": 49.6}, "ground_state": {"method": "r²SCAN", "program": "dft", "energy_above_hull_meV_per_atom": 22, "magnetic_order": "none"}, "notes_on_the_results": {"notes": ["The plasma frequency is 3.81 eV along b, 2.94 along a and 1.87 along c, with a root mean square of 2.98. On their own k-mesh, these sums have 0.49 states per eV and atom at the Fermi level.", "The resistivity times λ is 17.6 × 10⁻¹⁶ Ω m² along b, 23.3 along a and 49.6 along c, with a harmonic mean of 25.0."]}, "run_times": {"this_property": ["r²SCAN single point with band energies (8 atoms, 240 k-points, bands at 72 k-points): 26 s on 4 vCPUs (AMD EPYC).", "r²SCAN single point with band energies, 6 runs (8 atoms, 240 k-points): from 15 s (bands at 180 k-points) to 44 s (bands at 1,144 k-points) on 16 vCPUs (AMD EPYC), summing to 2.5 min.", "BoltzTraP2, band interpolation and Boltzmann transport, 4 runs (8 atoms, 5 bands): from 2 s (72 irreducible k-points) to 7 s (1,144 irreducible k-points) on 4 vCPUs (Intel Xeon), summing to 15 s.", "Together these used 42 vCPU-minutes."]}}